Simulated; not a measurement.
{"formula": "WRh6Pt", "space_group": "C2/m", "property": "orbital make-up of the electronic states", "method": {"name": "r²SCAN, with Löwdin's projections of the states", "program": "our DFT code", "known_error": "In our tests on 61 crystals, our DFT code and VASP agreed within 0.05 eV on a centre and 1 point on a share nine times in ten, but another choice of orbitals often changes a share by 10 to 60% of itself, and typically moves a centre by 0.1 eV, or by 0.3 for an early metal's d and 0.7 for a metal's p."}, "notes": ["Our DFT code projects the states on free atoms' orbitals, made orthogonal by Löwdin's method, and our own script averages over energy, so counts and shares are approximate.", "A shell's centre is the mean energy of the middle 80% of its filled states, over all its element's atoms, and its marks are the means around their 10% and 90% points. Its count includes its share of the bonds, so a formally empty shell has one too.", "Energies are from the Fermi level, and states are counted down to −12 eV, or −17 for W 5d. A shell may have gaps between its marks, so its centre is a mean and needn't be a level. Weight in a distant band can pull a mark far out, and the centre too.", "Densities of states are of both spins, and are converged to about 5%, except beside narrow peaks and in dips. Those at the Fermi level are averaged over about 0.1 eV, so beside a steep edge they take in its tail.", "The rest of the states lies in shells that aren't named, such as most elements' outer s, or in no orbital, as between the atoms. Most metals' empty p shells aren't projected on, so their neighbours' counts and shares take in part of that weight.", "These states are calculated without spin–orbit coupling, which would split Pt 5d and W 5d."], "values": {"filled_shells": {"W 5d": {"electrons_per_atom": 4.7, "centre_eV": -3.47, "lower_mark_eV": -5.8, "upper_mark_eV": -0.8}, "Rh 4d": {"electrons_per_atom": 8.2, "centre_eV": -3.09, "lower_mark_eV": -5.6, "upper_mark_eV": -0.8}, "Pt 5d": {"electrons_per_atom": 8.9, "centre_eV": -3.63, "lower_mark_eV": -5.7, "upper_mark_eV": -0.9}}, "states_at_the_fermi_level_per_eV_per_atom": 1.18, "mean_states_per_eV_per_atom_in_ranges_from_the_fermi_level": {"−1.5 to 0 eV": 1.18, "−0.3 to 0 eV": 1.1, "0 to 0.3 eV": 1.19, "0 to 1.5 eV": 0.81}, "shares_at_the_fermi_level_percent": {"Rh 4d": 78, "Pt 5d": 9, "W 5d": 7, "the rest": 7}, "states_at_the_fermi_level_per_eV_per_atom_of_its_element": {"W 5d": 0.62, "Rh 4d": 1.23, "Pt 5d": 0.8}}, "structure": {"cell": {"a": 8.584, "b": 3.835, "c": 7.677, "beta": 116.58}, "sites": [["W", "2a", 0, 0, 0], ["Rh", "4i", 0.247, 0, 0.3694], ["Rh", "4i", 0.2519, 0, 0.8783], ["Rh", "4i", 0.4988, 0, 0.7582], ["Pt", "2c", 0, 0, 0.5]], "relaxed_in": "r²SCAN", "starting_structure": "a calculated one from the Alexandria database"}, "ground_state": {"method": "r²SCAN", "program": "our DFT code", "energy_above_hull_meV_per_atom": 42, "magnetic_order": "none"}, "notes_on_the_results": {"notes": ["Within 1.5 eV of the Fermi level the density of states, per eV and atom and averaged over about 0.1 eV, is highest (1.41) at −1.20 eV. Within 1.5 eV of the Fermi level it is lowest (0.51) at +1.40 eV."]}, "run_times": {"this_property": ["Our DFT code, r²SCAN single point with density of states (8 atoms, 10×10×10 k-mesh, 19×19×19 k-mesh for the density of states): 77 s on 16 vCPUs (AMD EPYC)."]}}